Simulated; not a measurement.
{"formula": "Ca2V2O7", "space_group": "P-1", "property": "vacancy", "of": {"defect": "V vacancy", "site": ["V", "2i", 0.2246, 0.9493, 0.3447], "charge": 0}, "method": {"name": "r²SCAN supercell, relaxed in a fixed cell", "program": "dft", "known_error": "In 25 pure metals the vacancy's energy was 0.3 eV from the measured one on average and up to 1.1 eV off, and five vacancies other than O's in compounds with a gap were 0.2 to 1.1 eV too low; no alloy or metallic compound was checked, and of magnetic compounds only two oxides, whose O vacancies were 0.3 and 0.9 eV too high."}, "notes": ["Those differ slightly, which adds to the error of any difference between the runs, and can by itself fail a check.", "It is in a supercell of 88 atoms that repeats every 10.2 Å.", "In the compound the chemical potential of V is at most its element's, and wherever it is lower, the vacancy costs less by as much.", "Only the neutral defect was calculated, though in a crystal with a gap a charged one may cost less.", "An element's sites are numbered in the order in which the structure lists them.", "The remaining notes are on the crystal's structure and ground state.", "In our tests on thirteen oxides of pentavalent V, the gap in r²SCAN was from 13% narrower than the measured one to 30% wider, and more often wider."], "values": {"formation_energy_with_its_atom_put_in_its_element_eV": 11.45, "the_same_with_no_atom_moved_eV": 16.7, "element_as": "bcc V (space group Im-3m)", "change_of_net_moment_muB": 1.0}, "structure": {"cell": {"a": 6.662, "b": 6.943, "c": 7.023, "alpha": 85.81, "beta": 63.82, "gamma": 82.68}, "sites": [["Ca", "2i", 0.2361, 0.4482, 0.2375], ["Ca", "2i", 0.244, 0.841, 0.8292], ["V", "2i", 0.2246, 0.9493, 0.3447], ["V", "2i", 0.3021, 0.3334, 0.7338], ["O", "2i", 0.0384, 0.9044, 0.6299], ["O", "2i", 0.1403, 0.1807, 0.9213], ["O", "2i", 0.1555, 0.4464, 0.6037], ["O", "2i", 0.2546, 0.7862, 0.1711], ["O", "2i", 0.3643, 0.5061, 0.8604], ["O", "2i", 0.3885, 0.1295, 0.238], ["O", "2i", 0.4524, 0.8, 0.4364]], "relaxed_in": "r²SCAN", "starting_structure": "a calculated one from the Materials Project"}, "ground_state": {"method": "r²SCAN", "program": "dft", "energy_above_hull_meV_per_atom": 0, "magnetic_order": "none"}, "notes_on_the_results": {"notes": ["Of the sites that DFT relaxed, the cheapest is V1.", "Relaxing moves the nearest atoms: 4 O by between 0.96 Å inwards and 0.20 Å outwards. That counts only the distance from the site, and the whole move is up to 1.70 Å. The distances that shorten by 0.4 Å or more, to under 3.6 Å, are 1 O–O from 2.79 to 1.28 Å, 1 Ca–O from 3.08 to 2.62 Å, 1 O–O from 2.71 to 1.43 Å, 1 O–V from 3.87 to 2.88 Å, 1 Ca–O from 4.63 to 3.23 Å, 1 Ca–O from 3.94 to 3.42 Å and 2 more, which may include new bonds.", "The crystal's gap in r²SCAN is 3.23 eV, and the vacancy leaves 1.0 empty states in it, about 1.7 eV above the valence band. Its filled levels lie up to about 0.1 eV above the valence band.", "A learned potential (PET-OMat) gave DFT its first guesses. It also pushed the atoms around this vacancy to look for other minima, and the lowest that it reached in that way led DFT to a higher form. 12 further starting structures for DFT had a new bond or two between the vacancy's anions. Those gave no clearly lower form. Also relaxed: V1 from a pushed guess, 0.34 eV higher (its largest move is O's 1.32 Å and its shortest new contact is O–O at 1.25 Å); V1 from a starting structure with bonded anions, 0.44 eV higher (its largest move is O's 1.01 Å and its shortest new contact is O–O at 1.20 Å); V2 from its first guess, 0.72 eV higher (its largest move is O's 1.72 Å, its shortest new contact is O–O at 1.33 Å and its highest filled level lies about 0.4 eV above the valence band); V2 from the undistorted crystal, 0.77 eV higher; V1 from a starting structure with bonded anions, 0.88 eV higher; V2 from a starting structure with bonded anions, 1.46 eV higher; V1 from a starting structure with bonded anions, 1.75 eV higher; V2 from a starting structure with bonded anions, 1.79 eV higher; V2 from a starting structure with bonded anions, 2.07 eV higher; V2 from a starting structure with bonded anions, 2.16 eV higher; V1 from a starting structure with bonded anions, 2.47 eV higher; V1 from a starting structure with bonded anions, 2.70 eV higher."]}, "run_times": {"this_property": ["The learned potential PET-OMat, relaxations of a supercell with a vacancy (87 atoms, 2 defect positions): 5.8 min on 16 vCPUs (AMD EPYC).", "r²SCAN relaxation in a fixed cell, 34 runs (8 k-points): from 59 s (87 atoms, 10 steps) to 16 min (87 atoms, 16 steps) on 16 vCPUs (AMD EPYC), summing to 92 min.", "r²SCAN single point, 36 runs (87 atoms, spin-polarised): from 54 s to 3.0 min (both of those: 8 k-points) on 16 vCPUs (AMD EPYC), summing to 42 min.", "r²SCAN single point, 2 runs (22 atoms): 35 s (72 k-points) and 44 s (32 k-points) on 4 vCPUs.", "r²SCAN relaxation in a fixed cell (87 atoms, 8 k-points, spin-polarised, 24 steps): 50 min on 16 vCPUs (AMD EPYC).", "Together these used 51 vCPU-hours.", "Its runs, timed or not, include those on the perfect crystal, but not any shared ones behind its element's energy."]}}